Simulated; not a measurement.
{"formula": "TlErTe2", "space_group": "R-3m", "property": "refractive index and optical absorption", "method": {"name": "r²SCAN+rVV10 by independent particles, moved to HSE06's gap, without excitons, local fields, phonons or spin–orbit coupling", "program": "our DFT code"}, "notes": ["If p, d or f levels of Tl and Te form a band edge, spin–orbit coupling mixes them, which can brighten a weak or forbidden transition, though not one that parity forbids. The 4f electrons of Er are held in the core, so every transition from or to them is missing, and the real crystal can absorb light below these onsets.", "The onsets share the error of HSE06's gap. In our tests on six semiconductors with 4f electrons in the core, HSE06's gap was narrower than the measured one, mostly an edge of absorption, by 0.35 eV on average and by up to 0.6.", "Coordinates of k are in the reciprocal axes of the conventional cell.", "The remaining notes are on the crystal's structure and ground state.", "Er is calculated as trivalent, with its 4f electrons held in the core, so their moment and levels are left out. Its PAW file is pslibrary's, regenerated with an added f projector that was set by agreement with VASP.", "Without spin–orbit coupling, a narrow gap in r²SCAN+rVV10 of a compound of Sb, Te, Hg or Tl can be too wide as well as too narrow.", "With spin–orbit coupling a gap in r²SCAN+rVV10 is usually too narrow, so it needn't be nearer the real one than the gap without.", "The ground state's values with spin–orbit coupling are our DFT code's without it, plus the changes that VASP finds in r²SCAN, since our DFT code can't add it with our PAW files that hold 4f electrons in the core."], "caution": "Some of these results are doubtful; see the notes after them.", "values": {"refractive_index_at_long_wavelengths": 2.97, "electronic_permittivity": 8.82, "refractive_index_at_589_nm": 3.38, "refractive_index_at_589_nm_by_polarisation": {"across c": 3.35, "along c": 3.44}, "birefringence_at_long_wavelengths": 0.088, "birefringence_at_589_nm": 0.092, "abbe_number": null, "onset_of_direct_absorption_at_1_per_μm_eV": 2.55, "onset_above_band_gap_eV": 1.58, "onset_of_direct_absorption_at_10_per_μm_eV": 3.04, "direct_absorption_at_589_nm_per_μm": 0, "efficiency_of_an_ideal_solar_cell_0.5_μm_thick_by_direct_absorption_percent": 3.6}, "structure": {"cell": {"a": 4.369, "c": 24.278}, "sites": [["Tl", "3a", 0, 0, 0], ["Er", "3b", 0, 0, 0.5], ["Te", "6c", 0, 0, 0.2377]], "relaxed_in": "r²SCAN+rVV10", "starting_structure": "a calculated one from the Materials Project"}, "ground_state": {"method": "r²SCAN+rVV10", "program": "our DFT code", "energy_above_hull_meV_per_atom": 0, "magnetic_order_without_4f_moments": "none"}, "notes_on_the_results": {"notes": ["Every transition is moved up by 0.33 eV, which makes the least direct gap 2.01 eV, as in HSE06. The band gap in HSE06 is 0.96 eV, and without phonons nothing is absorbed between the two.", "The transition across r²SCAN+rVV10's least direct gap, at the zone-boundary point k = (0, 0, 1.5), is forbidden or nearly so: its Kane energy 2|p|²/m is under 0.01 eV. The first transition at that point whose mean Kane energy is 1 eV or more lies 1.00 eV higher.", "Direct absorption that is under 1 per μm, but can still matter in a thick piece, begins at the least direct gap of 2.01 eV.", "The polarisations' onsets lie close together: their spread, from where one reaches 1 per μm to where all do, is 0.03 eV.", "Up to 9 eV, the mean ε₂, smoothed, has peaks of 15 at 3.3 eV, 21 at 4.3 eV and 3.5 at 7.7 eV.", "The mean index rises by 0.5122 from 656 to 486 nm, for an Abbe number of 4.7, which doesn't count, since the crystal absorbs at or near those wavelengths.", "Sunlight (AM1.5G) offers 50.4 mA/cm² above the band gap of 0.96 eV, of which a film 500 nm thick on a mirror, with no reflection at its front, absorbs 6.4 by direct transitions. With only the radiative loss of a perfect absorber with that gap, a film's efficiency would be 3.6%. With so indirect a gap a real film also absorbs with a phonon's help, as silicon does, and could be far more efficient.", "Spin–orbit coupling, which is left out, narrows the least direct gap by an estimated 0.22 eV, and may move the onsets by as much.", "The remaining notes are on the crystal's structure and ground state.", "The ground state's band edges weren't searched for again with spin–orbit coupling, so its gap with that may be too wide."], "on_the_method": {"known_error": "We have no test with 4f electrons held in the core, and in our tests on 54 other crystals with direct gaps over 1.2 eV, it missed the refractive index measured below the gap by 3% on average."}}, "run_times": {"this_property": ["Our DFT code, HSE06 single point with band energies (4 atoms, 108 k-points, bands at 4 k-points): 46 s on 16 vCPUs (AMD EPYC).", "Our DFT code, r²SCAN+rVV10 single point with independent-particle optics, 2 runs (4 atoms, 256 k-points): 12 s (1 k-point for the optics, 14 empty bands) and 3.4 min (29 empty bands) on 4 vCPUs (AMD EPYC).", "Together these used 27 vCPU-minutes."]}}